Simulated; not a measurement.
{"formula": "Tl3CuNb2Se12", "space_group": "P2_1/c", "property": "relaxed structure and ground state", "method": {"name": "r²SCAN", "program": "dft", "spin_orbit_shift_from": {"band gap": "r²SCAN+SOC", "formation energy": "r²SCAN+SOC"}, "in_general": "The crystal is relaxed with density functional theory in a plane-wave PAW code, using r²SCAN, a meta-GGA functional, with spin. DFT starts from a learned potential's guess (PET-MAD or PET-OMat) where that lies near the starting structure, and from the starting structure too where the guess goes far. A few collinear magnetic orders are tried wherever a moment survives, and the relaxation keeps the starting symmetry unless such an order lowers it. All this is at 0 K, for perfectly ordered crystals, without zero-point energy, spin–orbit coupling, a Hubbard U or long-range dispersion forces."}, "structure": {"cell": {"a": 9.748, "b": 13.576, "c": 17.118, "beta": 118.14}, "sites": [["Tl", "4e", 0.1044, 0.093, 0.236], ["Tl", "4e", 0.2409, 0.581, 1.0002], ["Tl", "4e", 0.3313, 0.1212, 0.8569], ["Cu", "4e", 0.1091, 0.1916, 0.4294], ["Nb", "4e", 0.2134, 0.7272, 0.2196], ["Nb", "4e", 0.4106, 0.2235, 0.5849], ["Se", "4e", 0.003, 0.6405, 0.63], ["Se", "4e", 0.0086, 0.1126, 0.0171], ["Se", "4e", 0.0649, 0.7063, 0.7988], ["Se", "4e", 0.0807, 0.5708, 0.1554], ["Se", "4e", 0.1343, 0.2323, 0.5746], ["Se", "4e", 0.3296, 0.7208, 0.619], ["Se", "4e", 0.3492, 0.6633, 0.3919], ["Se", "4e", 0.3648, 0.603, 0.8233], ["Se", "4e", 0.3581, 0.1614, 0.4389], ["Se", "4e", 0.4007, 0.0878, 0.0655], ["Se", "4e", 0.3905, 0.0696, 0.6695], ["Se", "4e", 0.4895, 0.6802, 0.2443]], "relaxed_in": "r²SCAN", "starting_structure": "a measured one from the Crystallography Open Database", "before_relaxation": {"space_group": "P2_1/c", "cell": {"a": 9.575, "b": 13.172, "c": 16.83, "beta": 117.73}, "sites": [["Tl", "4e", 0.1076, 0.0904, 0.2336], ["Tl", "4e", 0.2391, 0.5797, 0.9969], ["Tl", "4e", 0.3253, 0.1179, 0.85], ["Cu", "4e", 0.1068, 0.1846, 0.4272], ["Nb", "4e", 0.2169, 0.7251, 0.2229], ["Nb", "4e", 0.4102, 0.222, 0.5837], ["Se", "4e", 0.0029, 0.6411, 0.6298], ["Se", "4e", 0.0041, 0.1147, 0.0177], ["Se", "4e", 0.0619, 0.7072, 0.8011], ["Se", "4e", 0.0881, 0.562, 0.1612], ["Se", "4e", 0.1307, 0.2258, 0.575], ["Se", "4e", 0.3333, 0.7203, 0.6204], ["Se", "4e", 0.3531, 0.6585, 0.3968], ["Se", "4e", 0.3597, 0.6012, 0.8231], ["Se", "4e", 0.3629, 0.1553, 0.4382], ["Se", "4e", 0.3916, 0.0844, 0.0617], ["Se", "4e", 0.3942, 0.0644, 0.6711], ["Se", "4e", 0.4973, 0.6792, 0.247]]}}, "values": {"volume_Å3_per_atom": 27.75, "density_g_per_cm3": 6.02, "formation_energy_eV_per_atom": -0.542, "cohesive_energy_eV_per_atom": 3.51, "band_gap_eV": 1.22, "least_direct_gap_eV": 1.22, "formation_energy_with_spin_orbit_eV_per_atom": -0.517, "band_gap_with_spin_orbit_eV": 1.19, "magnetic_order": "none"}, "measured": ["Measured at 175 K: a = 9.575 Å, b = 13.172 Å, c = 16.830 Å and β = 117.73° (McGuire et al., Chemistry of Materials, 2005; COD 4000525). The relaxed volume is 6.3% larger. In the measured cell, the relaxed fractional coordinates put every atom within 0.15 Å of its measured place."], "notes_on_the_results": {"notes": ["Relaxed Tl₃CuNb₂Se₁₂: space group P2_1/c, 72 atoms in the primitive cell, 27.75 Å³ per atom, 6.02 g/cm³", "Neighbours: Tl1 has 6 Se at 3.10 to 3.55 Å and 1 Cu at 3.55 Å [1 more Se at 3.76 Å]. Tl2 has 10 Se at 3.23 to 3.95 Å [2 more Se at 4.30 to 4.38 Å]. Tl3 has 7 Se at 3.23 to 3.69 Å [2 more Se at 3.90 to 3.99 Å]. Cu has 4 Se at 2.38 to 2.53 Å and 2 Nb at 2.92 and 3.01 Å [CuSe₄ tetrahedron, angles 91 to 117°]. Nb1 and Nb2 have 7 Se at 2.45 to 2.92 Å and 1 Cu at 2.92 to 3.01 Å [distorted NbSe₇ pentagonal bipyramid]. Se1 has 2 Se at 2.50 and 2.80 Å, 1 Cu at 2.53 Å, 1 Nb at 2.61 Å and 2 Tl at 3.38 and 3.55 Å. Se2 has 2 Se at 2.40 and 2.50 Å (93° apart) and 1 Tl at 3.42 Å. Se3 has 1 Nb at 2.57 Å, 3 Se (1 at 2.80, 1 at 3.03 and 1 at 3.09 Å) and 3 Tl (1 at 3.10, 1 at 3.48 and 1 at 3.69 Å). Se4 has 1 Cu at 2.38 Å, 1 Nb at 2.46 Å (Cu–Se–Nb 77°) and 3 Tl (1 at 3.16, 1 at 3.65 and 1 at 3.67 Å). Se5 has 1 Se at 2.40 Å, 1 Cu at 2.44 Å, 1 Nb at 2.62 Å and 2 Tl at 3.76 and 3.85 Å. Se6, Se10 and Se11 have 1 Se at 2.37 to 2.42 Å, 1 Nb at 2.57 to 2.60 Å (Se–Se–Nb 62 to 64°) and 2 Tl at 3.23 to 3.66 Å. Se7 has 2 Se at 2.42 and 3.03 Å and 2 Nb at 2.67 and 2.74 Å. Se8 has 1 Se at 2.37 Å, 2 Nb at 2.59 and 2.86 Å and 2 Tl at 3.49 and 3.76 Å. Se9 has 1 Cu at 2.39 Å, 1 Nb at 2.45 Å (Cu–Se–Nb 74°) and 4 Tl at 3.23 to 3.79 Å. Se12 has 1 Se at 2.38 Å and 2 Nb at 2.60 and 2.92 Å. The shortest Nb–Nb distance is 3.68 Å and Tl–Nb 3.96 Å.", "DFT ends in this structure both from the starting structure and from a learned potential's guess.", "Formation energy: −0.542 eV per atom, from hcp Tl (space group P6_3/mmc), fcc Cu (space group Fm-3m), bcc Nb (space group Im-3m) and trigonal Se (space group P3_121).", "Magnetism: no moments survive from a start with parallel spins.", "Band gap (r²SCAN): 1.22 eV, direct, at Γ. The valence bands are as high at a point near k = (0, 0.22, 0), to within 0.01 eV. Here k is in the reciprocal axes of the conventional cell.", "Band gap in r²SCAN, with spin–orbit coupling: 1.19 eV, against 1.22 eV without it. With it the gap is direct, or nearly so.", "In r²SCAN the coupling raises the formation energy by 0.025 eV per atom, to −0.517."]}, "run_times": {"this_calculation": ["The learned potential PET-MAD, first guess at the structure, which DFT may not use (72 atoms): 20 s on 4 vCPUs (Intel Xeon).", "r²SCAN single point, 3 runs (72 atoms): from 21 s (4 k-points) to 1.9 min (6 k-points, spin-polarised) on 16 vCPUs, summing to 4.1 min.", "r²SCAN relaxation, 4 runs (72 atoms): from 54 s (4 k-points, 7 steps) to 3.3 min (6 k-points, 14 steps) on 16 vCPUs (AMD EPYC), summing to 8.8 min.", "r²SCAN single point with band energies, 3 runs (72 atoms, 6 k-points): from 2.2 min (bands at 21 k-points) to 5.2 min (bands at 56 k-points) on 16 vCPUs, summing to 11 min.", "r²SCAN+SOC single point with band energies (72 atoms, 4 k-points, bands at 13 k-points): 7.2 min on 16 vCPUs (Intel Xeon).", "Together these used 8.2 vCPU-hours."]}}